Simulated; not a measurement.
{"formula": "MgAl2(AsO4)2(OH)2·8H2O", "space_group": "P-1", "property": "band gap", "method": {"name": "HSE06, without phonons or spin–orbit coupling, but for the values that name the coupling", "program": "dft"}, "notes": ["Coordinates of k are in the reciprocal axes of the conventional cell."], "structure": {"cell": {"a": 5.381, "b": 6.982, "c": 10.35, "alpha": 97.6, "beta": 101.93, "gamma": 110.14}, "sites": [["Mg", "1a", 0, 0, 0], ["Al", "1f", 0.5, 0, 0.5], ["Al", "1h", 0.5, 0.5, 0.5], ["H", "2i", 0.0628, 0.585, 0.2588], ["H", "2i", 0.0933, 0.6492, 0.8193], ["H", "2i", 0.183, 0.671, 0.5124], ["H", "2i", 0.1927, 0.3955, 0.9492], ["H", "2i", 0.3147, 0.9426, 0.2046], ["H", "2i", 0.3141, 0.4046, 0.1014], ["H", "2i", 0.3403, 0.5037, 0.722], ["H", "2i", 0.4158, 0.3127, 0.6751], ["H", "2i", 0.4743, 0.9974, 0.8804], ["As", "2i", 0.0169, 0.9268, 0.6664], ["O", "2i", 0.1055, 0.5103, 0.8069], ["O", "2i", 0.1033, 0.9052, 0.828], ["O", "2i", 0.1295, 0.3134, 0.4366], ["O", "2i", 0.1876, 0.9356, 0.3496], ["O", "2i", 0.2441, 0.3139, 0.0121], ["O", "2i", 0.3095, 0.061, 0.6272], ["O", "2i", 0.329, 0.9547, 0.113], ["O", "2i", 0.3731, 0.7157, 0.5085], ["O", "2i", 0.4808, 0.4686, 0.6866]], "relaxed_in": "r²SCAN", "starting_structure": "a measured one from the Crystallography Open Database"}, "values": {"band_gap_eV": 6.3, "gap_type": "indirect", "valence_top_at": "zone-boundary point k = (0, 0.5, −0.5)", "conduction_bottom_at": "Γ", "least_direct_gap_eV": 6.39, "least_direct_gap_at": "Γ", "band_gap_with_spin_orbit_eV": 6.3}, "ground_state": {"method": "r²SCAN", "program": "dft", "energy_above_hull_meV_per_atom": 0, "band_gap_eV": 5.04, "magnetic_order": "none"}, "notes_on_the_results": {"notes": ["Spin–orbit coupling doesn't change the gap in r²SCAN on this structure, and so is taken not to change HSE06's."], "on_the_method": {"known_error": "In our tests on 19 crystals other than halides to which it gave over 6 eV, HSE06 missed the measured gap, mostly an edge of absorption, by 0.65 eV on average, and was usually too narrow."}}, "run_times": {"this_property": ["HSE06 single point with band energies (41 atoms, 18 k-points, bands at 6 k-points): 24 s on 16 vCPUs (AMD EPYC).", "r²SCAN+SOC single point with band energies (41 atoms, 30 k-points, with a search for the band edges over many further k-points): 28 s on 16 vCPUs (AMD EPYC).", "Together these used 14 vCPU-minutes.", "Of these, the runs added for a study of the band edges with spin–orbit coupling (methods run: r²SCAN+SOC) used 7.5 vCPU-minutes.", "A calculation may also rest on runs that weren't added for it."]}}